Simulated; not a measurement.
{"formula": "Ru5Ga6", "space_group": "Immm", "property": "optical response and colour of a metal", "method": {"name": "r²SCAN", "program": "dft", "known_error": "In our tests on 21 metals, its reflectance near 633 nm missed the measured one by 4 percentage points in the median, but by 19 to 28 in copper, TiN and AuAl₂, and in an earlier test by 38 in VN."}, "notes": ["The spectrum is that of independent particles, without local fields or spin–orbit coupling. The free electrons' damping isn't calculated, but taken as 0.1 eV. The transitions between bands are smeared by 0.1 eV, and their lifetimes, which would smooth peaks and dips, are left out.", "A reflectance is a flat surface's at normal incidence, and the colour is that of its mirror reflection in daylight. They and ε are means over polarisations. The film is free-standing and has that mean ε, and the sunlight is AM1.5G. The sphere is far smaller than the wavelength, and a value for a range is a mean over photon energy. The dip is the lowest clear local minimum from 390 to 750 nm, and its place is only rough.", "The lowest plasmon is taken as the first energy at which ε₁ rises through zero with an ε₂ under 2, or under 5 if that zero is sharp. The strongest peak of energy loss can lie far higher. Over 8 eV ε₁ often grazes zero, so the plasmon can be many eV wide, and another zero could have counted. Its energy hasn't been tested against measurement."], "values": {"unscreened_plasma_energy_of_free_electrons_eV": 4.28, "least_unscreened_plasma_energy_over_polarisations_eV": 3.68, "polarisation_of_plasmon_and_onset": "along a", "lowest_plasmon_eV": 19.98, "interband_onset_eV": null, "reflectance_percent": {"450 nm": 42, "550 nm": 53, "633 nm": 59, "650 nm": 58}, "permittivity_at_633_nm": {"ε1": -5.2, "ε2": 19}, "dip_in_reflectance": {"wavelength_nm": 480, "reflectance_percent": 40}, "interband_ε2": {"0.5 eV": 71, "0.75 eV": 30, "1 eV": 23, "1.25 eV": 24, "1.5 eV": 23, "2 eV": 18, "3 eV": 12, "5 eV": 6.3}, "plasmonic_quality_−ε1/ε2_at_633_nm": 0.27, "colour_CIELAB": {"L*": 77, "a*": 4, "b*": 11, "C*": 12}, "sunlight_absorbed_by_an_opaque_piece_percent": 42, "daylight_through_a_10_nm_film_percent": 33, "width_of_hyperbolic_range_eV": 0.0, "absorption_of_a_small_sphere_in_water_um2_per_um3": {"400 to 700 nm": 19, "700 to 1350 nm": 6.0}, "mean_interband_ε2_from_800_to_2500_nm": 29}, "structure": {"cell": {"a": 4.196, "b": 6.004, "c": 12.551}, "sites": [["Ru", "2a", 0, 0, 0], ["Ru", "4i", 0, 0, 0.3375], ["Ru", "4j", 0.5, 0, 0.1663], ["Ga", "4h", 0, 0.2481, 0.5], ["Ga", "8l", 0, 0.2524, 0.1645]], "relaxed_in": "r²SCAN", "starting_structure": "a calculated one from the Alexandria database"}, "ground_state": {"method": "r²SCAN", "program": "dft", "energy_above_hull_meV_per_atom": 56, "magnetic_order": "none"}, "notes_on_the_results": {"notes": ["The free electrons' plasma energy is 4.28 eV (5.2 along a, 3.8 along b and 3.7 along c). The plasmon is given for light polarised along a, where the crystal conducts best. That polarisation's ε₁ first rises through zero at 2.40 eV, but with an ε₂ of 9.7 that is too damped to count as a plasmon. The lowest zero that is sharp, or has little loss, is the plasmon at 19.98 eV.", "Up to 8 eV, the mean ε₂ of the transitions between bands has local peaks of 13 at 2.9 eV and 12 at 7.1 eV. For light polarised along a, the ε₂ of the transitions between bands is already over 1 at 0.3 eV, the lowest energy that is looked at, so no onset is given. A clear window, in which it stays under 1 just above the plasmon, is looked for only where the plasmon lies under 5 eV.", "At 633 nm, depending on the polarisation, it reflects 57% along a, 56% along b and 63% along c, a contrast of 6 points by the unrounded values.", "Between 0.5 and 5 eV, a small sphere of it in water absorbs with its most prominent peak at 4.40 eV, where its cross-section for each volume is 49 μm² per μm³ and ε is −0.04 + 6.5i for the polarisation that absorbs most. The sphere's plasmon needs ε₁ near −3.5 and a small ε₂.", "From 2.90 eV to 4.40 eV, ε₁ is negative for one polarisation and positive for another, and that is the widest of several such stretches. But to count as hyperbolic it has to be larger in size than ε₂ in both, and no such range is 0.05 eV wide. Within that stretch it comes nearest at 3.96 eV, where ε is −0.82 + 8.8i along a, 2.7 + 8.3i along b and 0.52 + 8.8i along c."]}, "run_times": {"this_property": ["r²SCAN single point with independent-particle optics (11 atoms, 432 k-points, 155 bands, k·p interpolation between the k-points): 4.0 min on 4 vCPUs (Intel Xeon)."]}}